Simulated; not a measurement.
{"formula": "CrTa2O5N", "space_group": "P1", "property": "Bader charges", "method": {"name": "r²SCAN+U (U = 1 eV on Cr), with Bader's analysis of the density", "program": "our DFT code", "known_error": "In our tests on over 100 crystals, our DFT code's and VASP's mean charges of an element differed by 0.01 e in the median, and by about 0.3 e at most, in perchlorates, where our DFT code's match a calculation with all the electrons."}, "notes": ["Sites are numbered by element in the order of the structure's list, and are given only where an element's atoms differ by 0.05 e or more.", "A Bader charge is not an oxidation state: in a salt it's usually smaller, and in an alloy it also counts how the atoms share the space.", "Our own script averages the atoms' charges, and gives any maximum of the density on a bond between two like atoms of a non-metal or metalloid to those atoms.", "The values leave out spin–orbit coupling.", "The remaining notes are on the crystal's structure and ground state.", "In our tests on oxides, the gap in r²SCAN with a U missed measured ones by 0.5 eV on average, and was about as often too wide as too narrow.", "r²SCAN+U can choose the wrong magnetic order, or give one to a crystal that really has none."], "values": {"mean_charges_e": {"Cr": 1.9, "Ta": 2.96, "O": -1.27, "N": -1.48}, "charges_of_unlike_sites_e": {"Cr1": 1.86, "Cr2": 1.94, "Ta1": 3.05, "Ta2": 2.93, "Ta3": 2.9, "Ta4": 2.94}, "mean_basin_volumes_Å3": {"Cr": 7.9, "Ta": 9.2, "O": 12.3, "N": 13.1}}, "structure": {"cell": {"a": 4.701, "b": 4.701, "c": 9.16, "alpha": 89.79, "beta": 89.93, "gamma": 89.72}, "sites": [["Cr", "1a", 0, 0, 0], ["Cr", "1a", 0.4988, 0.5019, 0.499], ["Ta", "1a", 0.0003, 0.99, 0.337], ["Ta", "1a", 0.0157, 0.0013, 0.6788], ["Ta", "1a", 0.504, 0.4741, 0.8358], ["Ta", "1a", 0.5088, 0.4871, 0.1606], ["O", "1a", 0.1923, 0.1965, 0.4982], ["O", "1a", 0.1949, 0.1954, 0.172], ["O", "1a", 0.2998, 0.6983, 0.335], ["O", "1a", 0.3068, 0.7001, 0.6635], ["O", "1a", 0.3089, 0.6955, 0.0016], ["O", "1a", 0.6945, 0.3039, 0.3333], ["O", "1a", 0.6986, 0.3063, 0.6637], ["O", "1a", 0.7991, 0.8036, 0.4955], ["O", "1a", 0.802, 0.8029, 0.1735], ["O", "1a", 0.8043, 0.8049, 0.8299], ["N", "1a", 0.1966, 0.198, 0.833], ["N", "1a", 0.6996, 0.3025, 0.0027]], "relaxed_in": "r²SCAN+U (U = 1 eV on Cr)", "starting_structure": "a calculated one from the Alexandria database"}, "ground_state": {"method": "r²SCAN+U", "program": "our DFT code", "energy_above_hull_meV_per_atom": 45, "magnetic_order": "antiferromagnetic"}, "run_times": {"this_property": ["Our DFT code, r²SCAN+U single point with Bader charges (36 atoms, 96 k-points, spin-polarised): 92 s on 16 vCPUs (AMD EPYC)."]}}